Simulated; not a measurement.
{"material": "amorphous Fe₅₀B₂₅Ni₂₅", "nominal_atomic_percent": {"B": 25.0, "Fe": 50.0, "Ni": 25.0}, "how_its_cells_were_made": "The learned potential PET-OMat-S 1.0 cooled 4 melts of about 96 atoms (starting temperature 2400 to 2800 K) at 65 to 78 K/ps, with its pressure corrected to DFT's, to 45% of their starting temperature, and then to 300 K in a few ps. VASP, in r²SCAN at one k-point, with collinear spin from a ferromagnetic start, then relaxed each glass's atoms and volume at 0 K. So fast a quench leaves more disorder than a real glass has, and the composition may really crystallise or unmix.", "cell": "Number 1 of 4. One cell's values scatter about the glass's.", "atoms_in_the_cell": {"B": 24, "Fe": 48, "Ni": 24}, "structure": {"method": "A learned potential's quench, relaxed in r²SCAN by VASP.", "cubic_cell_side_angstrom": 9.856, "positions_angstrom": {"B": [[2.47, 9.59, 6.34], [8.56, 5.05, 8.34], [5.85, 7.76, 4.8], [0.78, 0.03, 1.92], [5.42, 8.42, 1.46], [4.64, 5.51, 1.72], [5.79, 4.21, 4.22], [1.92, 2.83, 0.16], [1.37, 4.77, 5.19], [8.94, 0.32, 9.68], [4.45, 7.09, 0.91], [2.89, 8.15, 3.48], [0.42, 4.55, 8.52], [7.29, 2.85, 1.17], [4.28, 1.55, 1.53], [1.13, 6.68, 0.77], [6.17, 9.66, 8.38], [6.93, 6.64, 5.69], [9.29, 0.2, 5.19], [2.09, 9.63, 3.05], [5.67, 3.74, 8.21], [4.57, 4.78, 7.2], [1.2, 3.05, 5.64], [0.84, 6.37, 6.07]], "Fe": [[6.28, 1.27, 2.15], [7.43, 9.0, 0.8], [5.35, 2.7, 0.2], [3.32, 1.63, 6.79], [8.32, 4.48, 2.19], [8.06, 8.85, 8.29], [4.06, 9.3, 7.85], [8.55, 6.71, 6.87], [2.85, 7.25, 9.27], [9.41, 6.51, 4.39], [2.79, 9.1, 0.95], [7.28, 1.39, 9.44], [0.44, 1.43, 3.73], [3.44, 3.62, 1.41], [0.16, 8.51, 0.32], [8.69, 7.07, 1.99], [9.46, 5.38, 0.43], [1.22, 8.74, 4.8], [0.56, 6.73, 8.42], [2.39, 1.54, 2.07], [2.84, 0.95, 4.58], [5.48, 0.33, 5.09], [8.79, 2.37, 5.73], [2.28, 5.21, 7.28], [4.64, 2.42, 3.71], [7.93, 8.47, 5.22], [4.66, 5.3, 9.51], [2.24, 7.66, 6.9], [6.54, 5.59, 7.58], [5.73, 2.99, 6.01], [4.29, 9.74, 2.84], [5.6, 7.72, 9.16], [7.04, 4.47, 9.74], [9.12, 3.08, 9.61], [1.1, 7.82, 2.52], [9.84, 8.75, 6.79], [7.59, 0.87, 4.19], [0.9, 5.39, 2.58], [6.81, 6.1, 3.61], [7.3, 0.71, 6.72], [4.67, 7.24, 3.15], [1.3, 2.77, 7.96], [2.14, 3.33, 3.67], [8.73, 1.36, 1.76], [3.41, 3.79, 5.65], [3.57, 3.45, 8.4], [6.76, 8.6, 3.05], [6.44, 6.5, 1.31]], "Ni": [[3.23, 1.37, 9.48], [4.29, 6.77, 7.38], [0.65, 3.21, 1.73], [5.15, 0.13, 0.26], [5.14, 5.72, 5.42], [5.36, 1.6, 7.92], [9.12, 9.16, 3.16], [7.56, 4.7, 5.47], [0.97, 1.08, 6.17], [9.74, 4.54, 6.62], [9.3, 1.23, 7.96], [3.89, 8.35, 5.28], [2.31, 6.43, 4.53], [2.84, 6.36, 1.76], [1.69, 9.59, 8.32], [7.95, 6.83, 9.32], [0.84, 1.13, 0.23], [7.34, 3.04, 3.75], [7.62, 3.22, 7.63], [1.93, 4.87, 9.78], [3.99, 4.86, 3.47], [9.64, 3.89, 4.12], [6.11, 8.23, 6.81], [5.9, 4.06, 2.15]]}}, "density": {"method": "The volume that VASP's r²SCAN gave after the learned potential's quench.", "known_error": "Against 31 measured amorphous metals it was 3% high on average, and its root-mean-square error in a change was 9%.", "g_per_cm3": 7.54}}